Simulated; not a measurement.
{"formula": "RbYSe2", "space_group": "P6_3/mmc", "property": "refractive index and optical absorption", "method": {"name": "r²SCAN+rVV10 by independent particles, moved to HSE06's gap, without excitons, local fields, phonons or spin–orbit coupling", "program": "dft", "known_error": "In our tests on 54 crystals with direct gaps over 1.2 eV, it missed the refractive index measured below the gap by 3% on average, while Abbe numbers were about a quarter too high, and absorption near the edge was often only half the measured."}, "notes": ["The onsets share the error of HSE06's gap. In our tests on 150 semiconductors to which it gave 1 to 4 eV, HSE06 missed the measured gap by 0.3 eV on average, and was up to about 1 eV too narrow in ionic ones.", "The remaining notes are on the crystal's structure and ground state.", "The gap in r²SCAN+rVV10 is typically 20 to 30% too narrow, by our tests."], "caution": "Some of these results are doubtful; see the notes after them.", "structure": {"cell": {"a": 4.195, "c": 15.813}, "sites": [["Rb", "2c", "1/3", "2/3", 0.25], ["Y", "2a", 0, 0, 0], ["Se", "4f", "1/3", "2/3", 0.5989]], "relaxed_in": "r²SCAN+rVV10", "starting_structure": "a calculated one from the Alexandria database"}, "values": {"refractive_index_at_long_wavelengths": 2.24, "electronic_permittivity": 5.03, "refractive_index_at_589_nm": 2.38, "refractive_index_at_589_nm_by_polarisation": {"across c": 2.41, "along c": 2.29}, "birefringence_at_long_wavelengths": 0.089, "birefringence_at_589_nm": 0.121, "abbe_number": 12, "onset_of_direct_absorption_at_1_per_μm_eV": 3.62, "onset_above_band_gap_eV": 0.8, "onset_of_direct_absorption_at_10_per_μm_eV": 3.68, "direct_absorption_at_589_nm_per_μm": 0, "efficiency_of_an_ideal_solar_cell_0.5_μm_thick_by_direct_absorption_percent": 0.6}, "ground_state": {"method": "r²SCAN+rVV10", "program": "dft", "energy_above_hull_meV_per_atom": 0, "magnetic_order": "none"}, "notes_on_the_results": {"notes": ["Every transition is moved up by 0.56 eV, which makes the least direct gap 3.62 eV, as in HSE06. The band gap in HSE06 is 2.82 eV, and without phonons nothing is absorbed between the two.", "The transition across r²SCAN+rVV10's least direct gap, at M, is allowed: its Kane energy 2|p|²/m is 2.08 eV, as a mean over polarisations (3.1 across c and 0.00 along c). Another strong transition lies only 0.05 eV higher, and isn't counted.", "Up to 11 eV, the mean ε₂, smoothed by 0.1 eV, has peaks of 8.9 at 4.1 eV and 8.2 at 6.4 eV.", "Sunlight (AM1.5G) offers 2.9 mA/cm² above the band gap of 2.82 eV, of which a film 500 nm thick on a mirror, with no reflection at its front, absorbs 0.3 by direct transitions. With only the radiative loss of a perfect absorber with that gap, a film's efficiency would be 0.6%. With so indirect a gap a real film also absorbs with a phonon's help, as silicon does, and could be far more efficient.", "Spin–orbit coupling, which is left out, narrows the least direct gap by 0.10 eV, and may move the onsets by as much."]}, "run_times": {"this_property": ["HSE06 single point with band energies (8 atoms, 72 k-points, bands at 1 k-point): 34 s on 16 vCPUs (Intel Xeon).", "r²SCAN+rVV10 single point with independent-particle optics (8 atoms, 98 k-points, 105 bands, k·p interpolation between the k-points): 69 s on 4 vCPUs (Intel Xeon).", "r²SCAN+rVV10 single point with independent-particle optics (8 atoms, 98 k-points, 1 k-point for the optics, 29 empty bands): 29 s on 4 vCPUs (Intel Xeon).", "Together these used 16 vCPU-minutes."]}}